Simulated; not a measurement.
{"formula": "Cu6ZnGa2", "space_group": "C2/m", "property": "Bader charges", "method": {"name": "r²SCAN, with Bader's analysis of the density", "program": "our DFT code", "known_error": "In our tests on over 100 crystals, our DFT code's and VASP's mean charges of an element differed by 0.01 e in the median, and by about 0.3 e at most, in perchlorates, where our DFT code's match a calculation with all the electrons."}, "notes": ["Sites are numbered by element in the order of the structure's list, and are given only where an element's atoms differ by 0.05 e or more.", "A Bader charge is not an oxidation state: in a salt it's usually smaller, and in an alloy it also counts how the atoms share the space.", "Our own script averages the atoms' charges, and gives any maximum of the density on a bond between two like atoms of a non-metal or metalloid to those atoms.", "Electrons between the atoms, as in an electride, count as an atom's unless the density has a maximum there."], "structure": {"cell": {"a": 7.966, "b": 3.752, "c": 7.712, "beta": 105.41}, "sites": [["Cu", "4i", 0.0008, 0, 0.3354], ["Cu", "4i", 0.3349, 0, 0.1098], ["Cu", "4i", 0.3354, 0, 0.445], ["Zn", "2a", 0, 0, 0], ["Ga", "4i", 0.3262, 0, 0.7663]], "relaxed_in": "r²SCAN", "starting_structure": "a calculated one from the Alexandria database"}, "values": {"mean_charges_e": {"Cu": -0.09, "Zn": 0.17, "Ga": 0.18}, "charges_of_unlike_sites_e": {"Cu1": -0.08, "Cu2": -0.14, "Cu3": -0.05}, "mean_basin_volumes_Å3": {"Cu": 12.1, "Zn": 12.1, "Ga": 13.2}}, "ground_state": {"method": "r²SCAN", "program": "our DFT code", "energy_above_hull_meV_per_atom": 28, "magnetic_order": "none"}, "run_times": {"this_property": ["Our DFT code, r²SCAN single point with Bader charges (9 atoms, 800 k-points): 26 s on 16 vCPUs (AMD EPYC)."]}}